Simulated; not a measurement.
{"title": "H₂O₂ breaking the Si–Si dimer bond of (*Si)₂(*SiH)Si(OH), on Si(100)-(2×1), with one H on each dimer atom", "sort": "cleavage of a dimer bond", "process": "chemical etching, by neutral molecules or atoms in a vacuum, with no ions, light or solvent", "equation": "(*Si)₂(*SiH)Si(OH) + H₂O₂(g) → (*Si)₂Si(OH)₂ + *SiH(OH)", "notation": "A star marks an atom that is bound to the rest of the solid, a dot a dangling bond, and (g) one molecule or atom in the gas.", "surface": "Si(100)-(2×1), with one H on each dimer atom. On the reacting Si atom, OH took the place of H.", "molecules": ["H₂O₂, hydrogen peroxide"], "series": [{"series": "A molecule breaks one of a surface atom's bonds (the proton's relay: none; the surface: Si(100)-(2×1), with one H on each dimer atom; the site: 1; the bond: to *SiH (a dimer bond); the atom's end groups: (OH); the atom's bonds to the solid: 3)", "what_changes": "the etchant", "here": "H₂O₂"}, {"series": "A molecule breaks one of a surface atom's bonds (the etchant: H₂O₂; the proton's relay: none; the surface: Si(100)-(2×1), with one H on each dimer atom; the site: 1; the atom's end groups: (OH); the atom's bonds to the solid: 3; the kind of bond: one to the solid)", "what_changes": "the bond", "here": "to *SiH (a dimer bond)"}, {"series": "A molecule breaks one of a surface atom's bonds (the etchant: H₂O₂; the proton's relay: none; the surface: Si(100)-(2×1), with one H on each dimer atom; the site: 1; the bond: to *SiH (a dimer bond); the atom's bonds to the solid: 3)", "what_changes": "the atom's end groups", "here": "(OH)"}, {"series": "A molecule breaks one of a surface atom's bonds (the etchant: H₂O₂; the proton's relay: none; the atom's end groups: (OH); the atom's bonds to the solid: 3; the kind of bond: one to the solid)", "what_changes": "the surface and its site, and where an atom has unlike bonds the one that breaks", "here": "Si(100)-(2×1), with one H on each dimer atom; site 1; (*Si)₂(*SiH)Si(OH); bond to *SiH (a dimer bond)"}, {"series": "A molecule breaks one of a surface atom's bonds (the etchant: H₂O₂; the proton's relay: none; the surface: Si(100)-(2×1), with one H on each dimer atom; the site: 1; the atom's end groups at first: (OH); the kind of bond: one to the solid; the earlier steps' gas: H₂O)", "what_changes": "the number of earlier steps on that atom, and where an atom has unlike bonds the one that breaks", "here": "0, (*Si)₂(*SiH)Si(OH), bond to *SiH (a dimer bond)"}], "method": {"slab": "The slab was cut from the bulk crystal, with 7 atomic layers and an H-capped back. The lowest 2 layers and their H are held. For this record DFT relaxed all but the 32 held atoms of the slab's 81 (Si₅₆H₂₄O), in a periodic cell of 10.87 by 10.87 Å at 90° (1.18 nm²) that is 27.5 Å high.", "dft": "Plane-wave PAW DFT, with a cutoff of 540 eV (around which the plane waves fade out), a 2×2 mesh of k-points shifted from Γ by 0.5 and 0.5 of a step, Gaussian smearing of 0.01 eV and a dipole correction. Each gas is one molecule in a box, at the same cutoff. Structures were converged on r²SCAN+rVV10's own forces, to 0.03 eV/Å unless a doubt says otherwise, by our optimiser, in which a learned potential only chooses the next point. Each energy is then a single point with a search for lower electronic states, magnetic ones included. The values in HSE06-D3(BJ), rev-vdW-DF2, RPBE and ωB97M-V are such single points on r²SCAN+rVV10's structures, and not those methods' own minima or saddles. RPBE has no dispersion term, so can put a state that dispersion binds, as it does a large adsorbed molecule, far too high.", "search": "Paths were searched with the potential PET-MAD (PET-MAD-S 1.6, learned from r²SCAN without spin), with D3(BJ) added. From 1 choice of reacting atoms it relaxed 112 poses with the bonds half made, tried to climb from 18 of them to saddles, and drove the bonds from 26 other starts, and found 3 paths, repeats included. One of the lowest paths was then tried in DFT. A path, or another reaction altogether, may exist. Beside those counts, a second search from 28 new starts, with another learned potential, offered DFT no further path. Paths that begin after some other reaction were refused. Products with no other broken bond were also sought from every side of the bond. DFT also relaxed an adsorbed form that an earlier search had met on this surface, for this step or another. That gave the adsorbed complex. A further try sought open lines along which to lead the etchant to the bond, but none looked promising in PET-MAD, so DFT followed none.", "zero_point_terms": "They are harmonic, from the vibrations of 13 atoms at and around the reacting bonds, with all the others held.", "warnings": "The optimiser's points go through the program's interface for dynamics, which can warn of a trajectory's energy whenever the search jumps to an unrelated structure. A real change of electronic state at a given structure shows against its single point, and is then listed as a doubt."}, "known_errors": ["Where 17 saddles from the same search were set against experiments, mostly for small molecules on silicon and metals, r²SCAN+rVV10's energy from the gas was off by 0.38 eV on average (70% of their mean size), and too low in 16. Against seven measured activation energies of eliminations from silanes, halodisilanes and germanes in the gas, r²SCAN+rVV10 with zero-point terms was off by 0.18 eV on average (8%), and missed our mark on the changes between like reactions (0.28 eV off, or about 100% of their mean size). On those molecules ωB97M-V (7%) and CCSD(T) (5%) met our marks. The highest step of one atom's removal didn't predict the measured activation energies of eight whole etches of Si and SiO₂, and missed our mark. Three of those, all by halogens or their atoms, had a stage for which no path to a stable product was found, and the other five were off by 0.8 eV on average (about 80%).", "In a random 44 steps with a whole barrier, a harder search from another seed moved that by a mean 0.04 eV (3%), and lowered no highest saddle by over 0.05 eV, but in two it found only a barrier 0.3 or 0.5 eV (5 or 48%) higher. Of eight with a partial or stray path, it lowered one by 1.05 eV (75% of those barriers' mean). Of 11 with no barrier, it gave a saddle in one. ", "Energies are electronic ones, extrapolated to no smearing, with no zero-point, thermal or entropy terms and no spin–orbit coupling. They hold for this slab and coverage, and the slab's size wasn't varied for this case."], "doubts": ["In this step both of the molecule's halves form new bonds. A step in which one atom is taken and the rest escapes as a radical wasn't searched, and may be easier.", "This is the flat monohydride, whereas a wafer that was last cleaned in HF is rougher and richer in H."], "reacting_bonds": {"mechanism_searched": "The reacting Si atom gains OH, and the Si atom from which it parts gains OH.", "where_the_product's_search_began": "directly", "bonds_to_form": ["Si49–O82", "Si52–O83"], "bonds_to_break": ["O82–O83", "Si49–Si52"]}, "outcome": "No path for this step was found, so the barrier is unknown. The search ended thus: “It reacted in another way first.” The product is the lowest that a separate search with the potential found, relaxed by DFT. But a freer search for the etchant's first reaction there, which has a record of its own, did find a path on which this bond parts.", "values": [{"quantity": "barrier", "definition": "No path was found.", "eV": null}, {"quantity": "adsorption energy", "definition": "The energy of the adsorbed complex less that of the reactants apart. It's negative where the gas binds, before it reacts. Only places near the reacting sites were searched.", "eV": {"r²SCAN+rVV10": -0.5, "HSE06-D3(BJ)": -0.45, "rev-vdW-DF2": -0.46, "RPBE": -0.03, "ωB97M-V": -0.46}, "agreement": "The slab's 4 methods with dispersion agree on the sign, and span 0.05 eV, or 10% of r²SCAN+rVV10's value.", "zero_point_term_to_add_eV": {"r²SCAN+rVV10": 0.06}}, {"quantity": "reaction energy", "definition": "The energy of the surface after the step less that of the reactants apart. It's negative where the step releases energy.", "eV": {"r²SCAN+rVV10": -5.59, "HSE06-D3(BJ)": -5.41, "rev-vdW-DF2": -5.23, "RPBE": -4.44, "ωB97M-V": -5.68}, "agreement": "The slab's 4 methods with dispersion agree on the sign, and span 0.45 eV, or 8% of r²SCAN+rVV10's value. RPBE, without dispersion, has the same sign as r²SCAN+rVV10.", "zero_point_term_to_add_eV": {"r²SCAN+rVV10": 0.07}}], "states": {"about": "All of these are r²SCAN+rVV10's, unless a key names another method. An atom's number is its place in the cell, and a bonded neighbour is any atom within about 1.3 times the sum of the covalent radii, which at a saddle can be a mere contact. Energies count from the surface before the step, with any arriving gas far away. Stiff vibrations are the harmonic ones above 1300 cm⁻¹, of the atoms around the reacting bonds alone. Bader's charges are left out where their basins were doubtful, and on a slab with covalent bonds between like atoms, where their signs can mislead. Löwdin's are on another scale, and are too positive by the electrons that their orbitals miss, as their mean shows. A slab's gap and edges are those of the whole thin slab at its k-points, surface states and underside included, so they aren't the material's own. Those points omit Γ, so they can overstate even the slab's gap, and serve only to compare states. Where a molecule has no bound empty level, its LUMO is a state of its box. The dipole is the whole cell's, and is positive where its positive end is on top.", "in_order": [{"state": "the surface before the step", "is": "a minimum", "lengths_Å": {"Si49–Si52": 2.42}, "stiff_vibrations_per_cm": [2146, 3843], "bonded_neighbours_Å": {"Si49": "O80 1.66, Si41 2.35, Si48 2.36, Si52 2.42", "Si52": "H75 1.50, Si43 2.35, Si44 2.35, Si49 2.42"}, "loewdin_charges_e": {"Si49": 0.63, "Si52": 0.1, "mean of all atoms": 0.04}, "gap_eV": {"r²SCAN+rVV10": 1.65, "HSE06-D3(BJ)": 2.09}, "band_edges_from_the_vacuum_eV": {"r²SCAN+rVV10": {"highest_filled": -5.12, "lowest_empty": -3.47}, "HSE06-D3(BJ)": {"highest_filled": -5.38, "lowest_empty": -3.29}}, "dipole_e_Å": 0.11}, {"state": "the arriving gas", "is": "a molecule of H₂O₂", "lengths_Å": {"O82–O83": 1.45}, "stiff_vibrations_per_cm": [1335, 1441, 3755, 3759], "bonded_neighbours_Å": {"O82": "H84 0.97, O83 1.45", "O83": "H85 0.97, O82 1.45"}, "loewdin_charges_e": {"O82": -0.36, "O83": -0.36, "mean of all atoms": 0.04}, "homo_lumo_gap_eV": {"r²SCAN+rVV10": 5.96, "HSE06-D3(BJ)": 7.36}}, {"state": "the adsorbed complex", "is": "a minimum off the path, the lowest that was found with the gas whole, which may lie at another site", "energy_eV": -0.5, "lengths_Å": {"O82–O83": 1.45, "O83–H81": 1.87, "H85–H79": 1.84}, "stiff_vibrations_per_cm": [1361, 1423, 2159, 3568, 3609, 3648], "bonded_neighbours_Å": {"H79": "Si56 1.50", "H81": "O80 0.97", "O82": "H84 0.97, O83 1.45", "O83": "H85 0.97, O82 1.45", "H85": "O83 0.97"}, "loewdin_charges_e": {"H79": -0.08, "H81": 0.41, "O82": -0.34, "O83": -0.34, "H85": 0.42, "mean of all atoms": 0.04}, "gap_eV": {"r²SCAN+rVV10": 1.64, "HSE06-D3(BJ)": 2.08}, "dipole_e_Å": -0.09}, {"state": "the surface after the step", "is": "a minimum", "energy_eV": -5.59, "lengths_Å": {"Si49–O82": 1.63, "Si52–O83": 1.68, "O82–O83": 2.65, "Si49–Si52": 4.29}, "stiff_vibrations_per_cm": [2157, 3398, 3827, 3828], "bonded_neighbours_Å": {"Si49": "O82 1.63, O80 1.65, Si41 2.36, Si48 2.37", "Si52": "H75 1.49, O83 1.68, Si43 2.35, Si44 2.35", "O82": "H84 0.98, Si49 1.63", "O83": "H85 0.96, Si52 1.68"}, "loewdin_charges_e": {"Si49": 1.13, "Si52": 0.7, "O82": -0.77, "O83": -0.73, "mean of all atoms": 0.04}, "gap_eV": {"r²SCAN+rVV10": 1.63, "HSE06-D3(BJ)": 2.08}, "band_edges_from_the_vacuum_eV": {"r²SCAN+rVV10": {"highest_filled": -4.88, "lowest_empty": -3.25}, "HSE06-D3(BJ)": {"highest_filled": -5.15, "lowest_empty": -3.07}}, "dipole_e_Å": 0.23}]}, "structures": {"about": "Positions in Å of the reacting groups and the atoms that hold them, with the vacuum along +z. The minima and saddles are r²SCAN+rVV10's. The slab is periodic in its plane, so two bonded atoms may be printed a cell apart.", "the surface before the step": "Si41 4.15 6.72 13.73; Si43 4.01 1.43 13.73; Si44 6.72 4.15 13.73; Si48 1.44 4.01 13.72; Si49 3.22 4.94 14.95; Si52 4.93 3.22 14.94; H75 5.29 2.85 16.34; O80 2.83 5.48 16.47", "the surface after the step": "Si41 4.13 6.75 13.74; Si43 4.01 1.38 13.73; Si44 6.77 4.13 13.71; Si48 1.40 4.03 13.74; Si49 2.63 5.53 15.09; Si52 5.65 2.50 14.98; H75 6.70 1.48 15.30; O80 1.57 6.69 15.62; O82 3.21 4.90 16.48; O83 5.05 3.00 16.47; H84 3.85 4.16 16.48; H85 5.72 3.22 17.14"}, "run_times": ["relaxations with the learned potential PET-MAD and D3(BJ) (81 atoms): 64 s on 8 vCPUs (AMD EPYC).", "r²SCAN+rVV10 relaxation, with the learned potential PET-MAD choosing the steps, 16 runs (81 to 85 atoms): 33 to 183 s each on 16 vCPUs (AMD EPYC, AMD EPYC 9755, Intel Xeon, Intel Xeon 6975P-C).", "r²SCAN+rVV10 single point, with a search for lower electronic states, 19 runs (81 to 85 atoms): 48 to 214 s each on 16 vCPUs (AMD EPYC, AMD EPYC 9755, Intel Xeon, Intel Xeon 6975P-C).", "search for the step's paths with the learned potential PET-MAD and D3(BJ), 2 runs (85 atoms): 2,783 to 7,660 s each on 16 vCPUs (AMD EPYC).", "starts for a second search with the learned potential PET-MAD and D3(BJ), 2 runs (85 atoms): 209 to 323 s each on 8 vCPUs (AMD EPYC).", "searches for saddles and their ends with a learned potential, and not DFT, 2 runs (85 atoms): 133 to 148 s each on one shared H100.", "r²SCAN+rVV10 relaxation of a molecule in the DFT code, with the learned potential PET-MAD choosing the steps (4 atoms): 34 s on 8 vCPUs (Intel Xeon).", "r²SCAN+rVV10 single point of a molecule in the DFT code, with a search for lower electronic states (4 atoms): 22 s on 8 vCPUs (AMD EPYC).", "r²SCAN+rVV10 search for saddles and their ends in the DFT code, with the learned potential PET-MAD choosing the steps, 2 runs (85 atoms): 1,383 to 1,528 s each on 16 vCPUs (AMD EPYC, Intel Xeon).", "search for the lowest product with the learned potential PET-MAD and D3(BJ) (85 atoms): 332 s on 16 vCPUs (AMD EPYC).", "rev-vdW-DF2 single point of a molecule in the DFT code, with a search for lower electronic states (4 atoms): 14 s on 8 vCPUs (AMD EPYC).", "RPBE single point of a molecule in the DFT code, with a search for lower electronic states (4 atoms): 11 s on 8 vCPUs (AMD EPYC).", "HSE06-D3(BJ) single point of a molecule in the DFT code, with a search for lower electronic states (4 atoms): 21 s on 8 vCPUs (AMD EPYC).", "ωB97M-V single point of a molecule in the DFT code, with a search for lower electronic states (4 atoms): 61 s on 8 vCPUs (AMD EPYC).", "rev-vdW-DF2 single point, with a search for lower electronic states, 3 runs (81 to 85 atoms): 56 to 84 s each on 16 vCPUs (AMD EPYC, AMD EPYC 9755, Intel Xeon).", "RPBE single point, with a search for lower electronic states, 3 runs (81 to 85 atoms): 36 to 58 s each on 16 vCPUs (AMD EPYC, AMD EPYC 9755, Intel Xeon).", "HSE06-D3(BJ) single point, with a search for lower electronic states, 2 runs (81 to 85 atoms): 266 to 276 s each on 16 vCPUs (AMD EPYC).", "ωB97M-V single point, with a search for lower electronic states, 2 runs (81 to 85 atoms): 866 to 1,709 s each on 16 vCPUs (AMD EPYC, AMD EPYC 9R45).", "r²SCAN+rVV10 force constants by finite differences in the DFT code, 7 runs (81 to 85 atoms): 486 to 1,272 s each on 16 vCPUs (AMD EPYC 9755, AMD EPYC 9R45, Intel Xeon, Intel Xeon 6975P-C).", "r²SCAN+rVV10 force constants by finite differences in the DFT code (4 atoms): 80 s on 8 vCPUs (AMD EPYC).", "HSE06-D3(BJ) single point, with a search for lower electronic states (85 atoms): 19 s on one H100.", "ωB97M-V single point, with a search for lower electronic states (85 atoms): 39 s on one H100.", "rev-vdW-DF2 single points on 3 structures in the DFT code, with a search for lower electronic states (85 atoms): 257 s on 16 vCPUs (AMD EPYC 9755).", "RPBE single points on 3 structures in the DFT code, with a search for lower electronic states (85 atoms): 252 s on 16 vCPUs (AMD EPYC 9755).", "HSE06-D3(BJ) single points on 3 structures in the DFT code, with a search for lower electronic states (85 atoms): 49 s on one H100.", "ωB97M-V single points on 3 structures in the DFT code, with a search for lower electronic states (85 atoms): 132 s on one H100.", "single points of a molecule or a capped cluster in HSE06-D3(BJ), ωB97M-V, r²SCAN+rVV10, in a triple-zeta basis, in the DFT code, 5 runs (4 to 28 atoms): 7 to 122 s each on 8 vCPUs (AMD EPYC, AMD EPYC 9755, Intel Xeon).", "CCSD(T) of a molecule or a capped cluster in a triple-zeta basis, with MP2 in a quadruple-zeta one, in the DFT code, 4 runs (24 to 28 atoms): 149 to 626 s each on 32 vCPUs (AMD EPYC, AMD EPYC 9755, Intel Xeon).", "CCSD(T) of a molecule or a capped cluster in a triple-zeta basis, with MP2 in a quadruple-zeta one, in the DFT code (4 atoms): 7 s on 8 vCPUs (AMD EPYC).", "search for open lines to the bond with the learned potential PET-MAD and D3(BJ) (85 atoms): 451 s on 16 vCPUs (Intel Xeon).", "search for an intact product with the learned potential PET-MAD and D3(BJ) (85 atoms): 485 s on 16 vCPUs (AMD EPYC)."]}